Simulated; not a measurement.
{"formula": "MnAu3", "space_group": "I4/mmm", "property": "orbital make-up of the electronic states", "method": {"name": "r²SCAN, with Löwdin's projections of the states", "program": "our DFT code", "known_error": "In our tests on 61 crystals, our DFT code and VASP agreed within 0.05 eV on a centre and 1 point on a share nine times in ten, but another choice of orbitals often changes a share by 10 to 60% of itself, and typically moves a centre by 0.1 eV, or by 0.3 for an early metal's d and 0.7 for a metal's p."}, "notes": ["Our DFT code projects the states on free atoms' orbitals, made orthogonal by Löwdin's method, and our own script averages over energy, so counts and shares are approximate.", "A shell's centre is the mean energy of the middle 80% of its filled states, over all its element's atoms, and its marks are the means around their 10% and 90% points. Its count includes its share of the bonds, so a formally empty shell has one too.", "Energies are from the Fermi level, and states are counted down to −12 eV. A shell may have gaps between its marks, so its centre is a mean and needn't be a level. Weight in a distant band can pull a mark far out, and the centre too.", "Densities of states are of both spins, and are converged to about 5%, except beside narrow peaks and in dips. Those at the Fermi level are averaged over about 0.1 eV, so beside a steep edge they take in its tail.", "These states are calculated without spin–orbit coupling, which would split Au 5d.", "The remaining notes are on the crystal's structure and ground state.", "r²SCAN can give a metal moments that are too large, or that the real one lacks, and can choose the wrong order."], "caution": "Some of these results are doubtful; see the notes after them.", "values": {"filled_shells": {"Mn 3d": {"electrons_per_atom": 5.4, "centre_eV": -3.68, "lower_mark_eV": -5.7, "upper_mark_eV": -2.3}, "Au 5d": {"electrons_per_atom": 9.7, "centre_eV": -4.82, "lower_mark_eV": -6.7, "upper_mark_eV": -2.8}}, "states_at_the_fermi_level_per_eV_per_atom": 0.26, "mean_states_per_eV_per_atom_in_ranges_from_the_fermi_level": {"−1.5 to 0 eV": 0.29, "−0.3 to 0 eV": 0.28, "0 to 0.3 eV": 0.25, "0 to 1.5 eV": 0.46}, "shares_at_the_fermi_level_percent": {"Mn 3d": 20, "Au 5d": 19, "the rest": 62}, "states_at_the_fermi_level_per_eV_per_atom_of_its_element": {"Mn 3d": 0.21, "Au 5d": 0.065}}, "structure": {"cell": {"a": 4.094, "c": 16.212}, "sites": [["Mn", "4e", 0, 0, 0.1271], ["Au", "4c", 0, 0.5, 0], ["Au", "4d", 0, 0.5, 0.25], ["Au", "4e", 0, 0, 0.3764]], "relaxed_in": "r²SCAN", "starting_structure": "a calculated one from the Alexandria database"}, "ground_state": {"method": "r²SCAN", "program": "our DFT code", "energy_above_hull_meV_per_atom": 20, "magnetic_order": "antiferromagnetic"}, "notes_on_the_results": {"notes": ["Within 1.5 eV of the Fermi level the density of states, per eV and atom and averaged over about 0.1 eV, is highest (0.70) at the upper end of that range. Within 1.5 eV of the Fermi level it is lowest (0.22) at −1.20 eV.", "The rest of the states lies in shells that aren't named, such as most elements' outer s, or in no orbital, as between the atoms. At the Fermi level it is so large that the named shells are a poor description. Most metals' empty p shells aren't projected on, so their neighbours' counts and shares take in part of that weight.", "The remaining notes are on the crystal's structure and ground state.", "Another structure of this formula, one from OQMD in space group Pmmn, lies 10 meV per atom below the crystal."]}, "run_times": {"this_property": ["Our DFT code, r²SCAN single point with density of states (16 atoms, 243 k-points, 1,024-point k-mesh for the density of states, spin-polarised): 66 s on 16 vCPUs (Intel Xeon)."]}}